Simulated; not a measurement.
{"formula": "CaLa3Sb4", "space_group": "Pm-3m", "property": "orbital make-up of the electronic states", "method": {"name": "r²SCAN+rVV10, with Löwdin's projections of the states", "program": "our DFT code", "known_error": "In our tests on 61 crystals, our DFT code and VASP agreed within 0.05 eV on a centre and 1 point on a share nine times in ten, but another choice of orbitals often changes a share by 10 to 60% of itself, and typically moves a centre by 0.1 eV, or by 0.3 for an early metal's d and 0.7 for a metal's p."}, "notes": ["Our DFT code projects the states on free atoms' orbitals, made orthogonal by Löwdin's method, and our own script averages over energy, so counts and shares are approximate.", "A shell's centre is the mean energy of the middle 80% of its filled states, over all its element's atoms, and its marks are the means around their 10% and 90% points. Its count includes its share of the bonds, so a formally empty shell has one too.", "Energies are from the Fermi level, and states are counted down to −12 eV, or −17 for La 5d, Sb 5s and Sb 5p. A shell may have gaps between its marks, so its centre is a mean and needn't be a level. Weight in a distant band can pull a mark far out, and the centre too.", "Densities of states are of both spins, and are converged to about 5%, except beside narrow peaks and in dips. Those at the Fermi level are averaged over about 0.1 eV, so beside a steep edge they take in its tail.", "The rest of the states lies in shells that aren't named, such as most elements' outer s, or in no orbital, as between the atoms. Most metals' empty p shells aren't projected on, so their neighbours' counts and shares take in part of that weight.", "The empty d shell of Ca is projected on for the shares, and not for the counts.", "The d shells of Ca and La are wide enough to take in part of the neighbours' states, so their weight in the filled states and at the Fermi level can be too high.", "The f shell of La is empty in the free atom, so its count is mixed in from other states, and its weight in the filled states and at the Fermi level depends much on the projection.", "These states are calculated without spin–orbit coupling, which would split Sb 5p."], "values": {"filled_shells": {"La 5d": {"electrons_per_atom": 2.0, "centre_eV": null, "lower_mark_eV": null, "upper_mark_eV": -0.4}, "La 4f": {"electrons_per_atom": 0.1, "centre_eV": -0.7, "lower_mark_eV": -3.4, "upper_mark_eV": -0.1}, "Sb 5s": {"electrons_per_atom": 1.6, "centre_eV": -7.99, "lower_mark_eV": -8.4, "upper_mark_eV": -7.6}, "Sb 5p": {"electrons_per_atom": 4.0, "centre_eV": -1.13, "lower_mark_eV": -2.3, "upper_mark_eV": -0.2}}, "states_at_the_fermi_level_per_eV_per_atom": 0.6, "mean_states_per_eV_per_atom_in_ranges_from_the_fermi_level": {"−1.5 to 0 eV": 1.34, "−0.3 to 0 eV": 1.24, "0 to 0.3 eV": 0.32, "0 to 1.5 eV": 0.17}, "shares_at_the_fermi_level_percent": {"Sb 5p": 71, "La 5d": 15, "La 4f": 6, "Ca 3d": 5, "the rest": 2}, "states_at_the_fermi_level_per_eV_per_atom_of_its_element": {"Ca 3d": 0.25, "La 5d": 0.24, "La 4f": 0.1, "Sb 5s": 0.003, "Sb 5p": 0.84}}, "structure": {"cell": {"a": 6.499}, "sites": [["Ca", "1a", 0, 0, 0], ["La", "3c", 0, 0.5, 0.5], ["Sb", "1b", 0.5, 0.5, 0.5], ["Sb", "3d", 0.5, 0, 0]], "relaxed_in": "r²SCAN+rVV10", "starting_structure": "a calculated one from the Alexandria database"}, "ground_state": {"method": "r²SCAN+rVV10", "program": "our DFT code", "energy_above_hull_meV_per_atom": 74, "magnetic_order": "none"}, "notes_on_the_results": {"notes": ["Part of La 5d lies far down, among the s bands, which pull its lower mark down to −6.9 eV, and can pull its centre too, which comes out at −1.67 eV, so neither is given as a value.", "Within 1.5 eV of the Fermi level the density of states, per eV and atom and averaged over about 0.1 eV, is highest (2.04) at −1.20 eV. It stays above half of that from −1.38 to −0.08 eV. Within 1.5 eV of the Fermi level it is lowest (0.025) at +0.65 eV."]}, "run_times": {"this_property": ["Our DFT code, r²SCAN+rVV10 single point with density of states, 2 runs (8 atoms, 6×6×6 k-mesh, 10×10×10 k-mesh for the density of states): 32 to 33 s each on 4 vCPUs.", "Of these, the runs added for the analysis of the shells (methods run: r²SCAN+rVV10) used 2.2 vCPU-minutes.", "Of these, the runs added for the analysis of the Fermi level (methods run: r²SCAN+rVV10) used 2.1 vCPU-minutes.", "A calculation may also rest on runs that weren't added for it."]}}